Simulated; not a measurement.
{"formula": "HfS2", "space_group": "P-3m1", "property": "Seebeck coefficient against doping and temperature", "of": {"carriers": "electrons"}, "method": {"name": "Boltzmann equation at a constant relaxation time, on r²SCAN's bands with spin–orbit coupling and without rVV10", "program": "The DFT code and BoltzTraP2 26.3.1"}, "notes": ["Each mass is that of one parabolic band with as many electrons and the same conductivity or Seebeck coefficient.", "The values without an axis are for grains of all orientations side by side.", "While one sign of carrier conducts, the coefficient depends on how the relaxation time changes with energy, and not on its length. The second set of values has scattering in proportion to the density of states, which in doped crystals missed measurements by more, nearly always falling short, and sometimes had the wrong sign.", "Doping only moves the Fermi level in the static crystal's bands, which is crude at 10²¹ per cm³. Phonon drag and polarons are left out, and whether the crystal can be so doped or so heated isn't calculated.", "The remaining notes are on the crystal's structure and ground state.", "A crystal with this formula and space group has been made, but this one began from another, predicted structure, and needn't have the same arrangement of atoms.", "The gap in r²SCAN+rVV10 is typically 20 to 30% too narrow, by our tests."], "caution": "Some of these results are doubtful; see the notes after them.", "values": {"net_doping_per_cm3": [1e+18, 1e+19, 1e+20, 1e+21], "seebeck_coefficient_microvolt_per_K": {"300 K": [-602, -405, -217, -84], "600 K": [-707, -509, -314, -140], "900 K": [-749, -562, -365, -177]}, "seebeck_coefficient_with_scattering_by_density_of_states_microvolt_per_K": {"300 K": [-541, -344, -159, -50], "600 K": [-643, -445, -253, -104], "900 K": [-690, -510, -315, -145]}, "seebeck_coefficient_by_axis_microvolt_per_K": {"a": {"300 K": [-605, -408, -220, -87], "600 K": [-711, -513, -318, -142], "900 K": [-758, -565, -368, -179]}, "c": {"300 K": [-571, -373, -182, -33], "600 K": [-648, -450, -254, -76], "900 K": [-564, -493, -297, -111]}}, "conductivity_over_relaxation_time_1e18_per_ohm_m_s": {"300 K": [0.043, 0.43, 4.2, 40], "600 K": [0.041, 0.41, 4.1, 39], "900 K": [0.04, 0.39, 3.9, 38]}, "conductivity_over_relaxation_time_by_axis_1e18_per_ohm_m_s": {"a": {"300 K": [0.059, 0.59, 5.9, 57], "600 K": [0.058, 0.58, 5.7, 56], "900 K": [0.057, 0.56, 5.6, 55]}, "c": {"300 K": [0.011, 0.11, 1.0, 5.3], "600 K": [0.0073, 0.073, 0.69, 4.3], "900 K": [0.0056, 0.052, 0.5, 3.6]}}, "undoped_seebeck_coefficient_microvolt_per_K": {"600 K": -164, "900 K": -126}, "undoped_seebeck_coefficient_with_scattering_by_density_of_states_microvolt_per_K": {"600 K": 170, "900 K": 154}, "undoped_seebeck_coefficient_by_axis_microvolt_per_K": {"a": {"600 K": -815, "900 K": -502}, "c": {"600 K": 1026, "900 K": 738}}, "undoped_conductivity_over_relaxation_time_1e18_per_ohm_m_s": {"600 K": 4.6e-05, "900 K": 0.0059}, "undoped_conductivity_over_relaxation_time_by_axis_1e18_per_ohm_m_s": {"a": {"600 K": 4.4e-05, "900 K": 0.0061}, "c": {"600 K": 4.8e-05, "900 K": 0.0054}}, "undoped_carriers_of_each_sign_per_cm3": {"600 K": 620000000000000.0, "900 K": 8.3e+16}, "fermi_level_above_the_conduction_band_bottom_eV": {"300 K": [-0.11, -0.05, 0.02, 0.14], "600 K": [-0.29, -0.17, -0.04, 0.12], "900 K": [-0.49, -0.31, -0.12, 0.09]}, "conductivity_mass_in_electron_masses": {"300 K": [0.66, 0.66, 0.66, 0.7], "600 K": [0.69, 0.69, 0.69, 0.72], "900 K": [0.72, 0.72, 0.72, 0.75]}, "seebeck_mass_in_electron_masses": {"300 K": [2.3, 2.3, 2.4, 3.0], "600 K": [2.6, 2.6, 2.7, 2.8], "900 K": [2.6, 2.6, 2.6, 2.6]}, "highest_power_factor_over_relaxation_time_1e10_W_per_m_K2_s": {"300 K": 29, "600 K": 76, "900 K": 120}, "doping_at_that_power_factor_per_cm3": {"300 K": 9e+20, "600 K": 1e+21, "900 K": 1e+21}, "seebeck_coefficient_at_that_power_factor_microvolt_per_K": {"300 K": -91, "600 K": -142, "900 K": -177}, "with_a_coefficient_of_at_least_100_microvolt_per_K": {"highest_power_factor_over_relaxation_time_1e10_W_per_m_K2_s": {"300 K": 28}, "doping_at_that_power_factor_per_cm3": {"300 K": 7e+20}, "seebeck_coefficient_at_that_power_factor_microvolt_per_K": {"300 K": -101}}, "gap_of_these_bands_eV": 1.34}, "structure": {"cell": {"a": 3.63, "c": 5.88}, "sites": [["Hf", "1a", 0, 0, 0], ["S", "2d", "1/3", "2/3", 0.2446]], "relaxed_in": "r²SCAN+rVV10", "starting_structure": "a guess, made by putting other elements into another crystal's structure, and relaxing or resizing it with learned potentials"}, "ground_state": {"method": "r²SCAN+rVV10", "program": "dft", "energy_above_hull_meV_per_atom": 0, "magnetic_order": "none"}, "notes_on_the_results": {"notes": ["The undoped crystal's own electrons and holes change the coefficient by 10 μV/K or more up to 10¹⁸ per cm³ at 900 K, and the second set's often at heavier doping and lower temperature too. Those values hang on the gap, and on giving electrons and holes the same relaxation time. r²SCAN usually makes a gap too narrow. HSE06 gives these bands a gap of 1.84 eV.", "The bands have a gap of 1.34 eV, against a gap of 1.34 eV without spin–orbit coupling.", "Within 0.3 eV of their bottom, the conduction bands have minima at L (3 valleys). Valleys with a barrier of under 15 meV between them count as one. Where two bands cross, the interpolation can make the crossing look like a valley.", "The sums count the calculated bands' states within 1.2 eV of the band edges, with BoltzTraP2's limit on the Fermi function's argument (fd._FD_XMAX) set to 60. For the second set, our script finds the mean squared velocity at each energy in bins of 0.005 meV, on up to eight randomly shifted k-meshes.", "BoltzTraP2 interpolated the bands from 382 k-points that symmetry leaves distinct, and misses further points near the edges by about 2 meV. As a check, the sums were repeated with those further points in the interpolation, with other random shifts. That changes the given tables of Seebeck coefficients and conductivities by 2% or less, with a coefficient's size taken as at least 86 μV/K and at most 500.", "The undoped values hang on the gap, and the coefficient above all on the assumption that electrons and holes have the same relaxation time. At 600 and 900 K the two sets disagree even in its sign, so the bands alone don't settle it. At 600 and 900 K they hold only for a perfect crystal, since a real one's defects can outnumber so few carriers. At 300 K so few carriers cross the gap that they aren't given.", "The highest power factor is sought among the dopings of 10¹⁷ to 10²¹ per cm³ that give the coefficient the carriers' own sign, and leave the Fermi level within 0.5 eV of the gap. At 900 K it is still rising at one of those limits. At 300 K its coefficient is under 100 μV/K in size, so the carriers' own conduction of heat would leave a poor thermoelectric.", "The remaining notes are on the crystal's structure and ground state.", "The crystal's relaxation began in space group P-3m1 with 9 atoms in the primitive cell, and ended within 0.03 Å of a smaller cell in that group.", "Only estimates put some other structures of this formula higher, so one may still be lower. They rest on stored DFT results in the DFT code's r²SCAN, shifted by a fit to the scale of the DFT code's r²SCAN+rVV10. Only the shift depends on structures that a learned potential relaxed."], "on_the_method": {"known_error": "In our only tests with gaps over 1 eV in r²SCAN, on three oxides and TiCoSb, whose gaps reach 2.2 eV, it fell short of all 14 measured coefficients, typically by a third."}}, "run_times": {"this_property": ["r²SCAN single point, 2 runs (3 atoms): 4 s (196 k-points) and 5 s (700 k-points) on 4 vCPUs (AMD EPYC).", "r²SCAN single point with band energies, 2 runs (3 atoms, 196 k-points): 6 s (bands at 119 k-points) and 6 s (bands at 61 k-points) on 4 vCPUs (AMD EPYC).", "r²SCAN+SOC single point with band energies, 2 runs (3 atoms, 196 k-points): 12 s (bands at 80 k-points) and 14 s (bands at 127 k-points) on 4 vCPUs (AMD EPYC).", "r²SCAN+SOC single point with band energies (3 atoms, 196 k-points, bands at 215 k-points): 10 s on 16 vCPUs (AMD EPYC).", "BoltzTraP2, band interpolation and Boltzmann transport, 2 runs (3 atoms, 5 bands): 14 s (422 irreducible k-points) and 17 s (382 irreducible k-points) on 4 vCPUs (AMD EPYC).", "BoltzTraP2, band interpolation and search for valleys (3 atoms, 5 bands, 382 irreducible k-points): 10 s on 4 vCPUs (AMD EPYC).", "Together these used 8.5 vCPU-minutes."]}}